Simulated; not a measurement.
{"formula": "Ta2Co2AlSb", "space_group": "I-42d", "property": "effective masses", "method": {"name": "r²SCAN without spin–orbit coupling or phonons, as the bare bands' conductivity masses, averaged over each edge's carriers at 300 K", "program": "The DFT code and BoltzTraP2 26.3.1", "known_error": "We have no test on the edges of a gap that may lie between d levels, whose masses depend strongly on the functional."}, "notes": ["A carrier's mass is the harmonic mean over directions.", "The distance to the next band is the least at one k-point, among the states within 0.1 eV of the edge.", "Spin–orbit coupling on its heavy atoms can change the masses markedly.", "Spin–orbit coupling splits a degenerate valence top, and can make the holes' density-of-states mass lighter.", "The remaining notes are on the crystal's structure and ground state.", "r²SCAN puts the magnetic metals Cr, Fe and Co too low in energy beside many of their compounds, so one that has been made can seem unstable, most of all where that element is among its competing phases.", "In an intermetallic compound, boride, carbide or silicide of a transition metal, the gap in r²SCAN can be too wide as well as too narrow."], "values": {"electron_mass_mₑ": 1.4, "electron_masses_by_direction_mₑ": {"in the ab plane": 1.4, "along c": 1.4}, "electron_density_of_states_mass_mₑ": 2.1, "effective_density_of_conduction_states_at_300_K_per_cm3": 7.7e+19, "conduction_bottom_at": "Γ", "distance_to_the_next_conduction_band_eV": 0.0, "hole_mass_mₑ": 0.82, "hole_masses_by_direction_mₑ": {"in the ab plane": 0.63, "along c": 2.0}, "hole_density_of_states_mass_mₑ": 1.4, "effective_density_of_valence_states_at_300_K_per_cm3": 4.3e+19, "valence_top_at": "Γ", "distance_to_the_next_valence_band_eV": 0.0}, "structure": {"cell": {"a": 5.818, "c": 11.63}, "sites": [["Ta", "8c", 0, 0, 0.2434], ["Co", "8d", 0.2466, 0.25, 0.125], ["Al", "4a", 0, 0, 0], ["Sb", "4b", 0, 0, 0.5]], "relaxed_in": "r²SCAN", "starting_structure": "a calculated one from the Open Quantum Materials Database"}, "ground_state": {"method": "r²SCAN", "program": "dft", "energy_above_hull_meV_per_atom": 51, "magnetic_order": "none"}, "notes_on_the_results": {"notes": ["Two bands meet at the valence top."]}, "run_times": {"this_property": ["r²SCAN single point with band energies, 2 runs (12 atoms, 75 k-points): 16 s (bands at 30 k-points) and 34 s (bands at 81 k-points) on 4 vCPUs (AMD EPYC).", "r²SCAN single point with band energies, 4 runs (12 atoms, 75 k-points): from 17 s (bands at 251 k-points) to 30 s (bands at 320 k-points) on 16 vCPUs (AMD EPYC), summing to 97 s.", "BoltzTraP2, band interpolation and Boltzmann transport (12 atoms, 11 bands, 503 irreducible k-points): 16 s on 4 vCPUs (Intel Xeon).", "Together these used 30 vCPU-minutes."]}}